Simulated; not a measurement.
{"formula": "(NH4)2S2O5", "space_group": "Pnma", "property": "effective masses", "method": {"name": "r²SCAN+rVV10 without spin–orbit coupling or phonons, as the bare bands' conductivity masses, averaged over each edge's carriers at 300 K", "program": "The DFT code and BoltzTraP2 26.3.1"}, "notes": ["A carrier's mass is the harmonic mean over directions.", "The distance to the next band is the least at one k-point, among the states within 0.1 eV of the edge.", "The remaining notes are on the crystal's structure and ground state.", "In a crystal of molecules, the gap in r²SCAN+rVV10 was typically 35 to 45% narrower than by G₀W₀ in our tests."], "values": {"electron_mass_mₑ": 3.9, "electron_masses_by_direction_mₑ": {"along b": 2.6, "along a": 3.3, "along c": 13}, "electron_density_of_states_mass_mₑ": 5.0, "effective_density_of_conduction_states_at_300_K_per_cm3": 2.8e+20, "conduction_bottom_at": "Γ", "distance_to_the_next_conduction_band_eV": 0.0, "hole_mass_mₑ": 11, "hole_masses_by_direction_mₑ": {"along a": 7.7, "along c": 8.4, "along b": 41}, "hole_density_of_states_mass_mₑ": 11, "effective_density_of_valence_states_at_300_K_per_cm3": 9.3e+20, "valence_top_at": "Γ", "distance_to_the_next_valence_band_eV": 0.0}, "structure": {"cell": {"a": 7.318, "b": 5.9, "c": 14.353}, "sites": [["N", "4c", 0.1794, 0.25, 0.0044], ["N", "4c", 0.1796, 0.25, 0.3125], ["H", "4c", 0.0927, 0.25, 0.0603], ["H", "4c", 0.2094, 0.25, 0.3829], ["H", "4c", 0.2985, 0.25, 0.2759], ["H", "4c", 0.3103, 0.25, 0.029], ["H", "8d", 0.1549, 0.1091, 0.9647], ["H", "8d", 0.1039, 0.1089, 0.2979], ["S", "4c", 0.1803, 0.25, 0.5915], ["S", "4c", 0.4126, 0.25, 0.6923], ["O", "4c", 0.2746, 0.25, 0.4999], ["O", "8d", -0.009, 0.5389, 0.1601], ["O", "8d", 0.0756, 0.0417, 0.6077]], "relaxed_in": "r²SCAN+rVV10", "starting_structure": "a measured one from the Crystallography Open Database"}, "ground_state": {"method": "r²SCAN+rVV10", "program": "dft", "energy_above_hull_meV_per_atom": 77, "magnetic_order": "none"}, "notes_on_the_results": {"notes": ["The remaining notes are on the crystal's structure and ground state.", "Its volume ends 5% smaller than in the measured structure from which it began. The calculation leaves out thermal and zero-point expansion."], "on_the_method": {"known_error": "We have no test on crystals of molecules or on bands as narrow as its electrons' and holes', whose masses depend strongly on the functional, and whose real carriers often hop as small polarons."}}, "run_times": {"this_property": ["r²SCAN+rVV10 single point with band energies, 6 runs (68 atoms, 18 k-points): from 15 s (bands at 2 k-points) to 5.2 min (bands at 320 k-points) on 16 vCPUs (Intel Xeon), summing to 9.9 min.", "BoltzTraP2, band interpolation and Boltzmann transport (68 atoms, 8 bands, 283 irreducible k-points): 4 s on 4 vCPUs (AMD EPYC).", "Together these used 2.6 vCPU-hours."]}}